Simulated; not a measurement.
{"formula": "RbAcPdO3", "space_group": "C2/m", "property": "effective masses", "method": {"name": "r²SCAN without spin–orbit coupling or phonons, as the bare bands' conductivity masses, averaged over each edge's carriers at 300 K", "program": "The DFT code and BoltzTraP2 26.3.1"}, "notes": ["A carrier's mass is the harmonic mean over directions.", "The distance to the next band is the least at one k-point, among the states within 0.1 eV of the edge.", "Values are capped at 50 mₑ. A heavier mass is only rough, and the interpolation's noise can make it far too light.", "Coordinates of k are in the reciprocal axes of the conventional cell."], "caution": "Some of these results are doubtful; see the notes after them.", "values": {"electron_mass_mₑ": 0.47, "electron_masses_by_direction_mₑ": {"along b": 0.17, "at 2° from a": 1.8, "at 2° from the normal to the ab plane": 32}, "electron_density_of_states_mass_mₑ": 1.5, "effective_density_of_conduction_states_at_300_K_per_cm3": 4.8e+19, "conduction_bottom_at": "zone-boundary point k = (1, 0, 0)", "distance_to_the_next_conduction_band_eV": 0.1, "hole_mass_mₑ": 3.2, "hole_masses_by_direction_mₑ": {"along b": 1.3, "at 2° from c": 6.6, "at 2° from the normal to the bc plane": "over 50"}, "hole_density_of_states_mass_mₑ": 6.0, "effective_density_of_valence_states_at_300_K_per_cm3": 3.7e+20, "valence_top_at": "near k = (0.05, 0.48, 0)", "distance_to_the_next_valence_band_eV": 0.22}, "structure": {"cell": {"a": 13.871, "b": 4.051, "c": 7.907, "beta": 106.02}, "sites": [["Rb", "4i", 0.1381, 0, 0.0633], ["Pd", "4i", 0.4927, 0, 0.72], ["Ac", "4i", 0.1503, 0, 0.5848], ["O", "4i", 0.0072, 0, 0.3092], ["O", "4i", 0.3371, 0, 0.6315], ["O", "4i", 0.3538, 0, 0.2171]], "relaxed_in": "r²SCAN", "starting_structure": "a calculated one from the Alexandria database"}, "ground_state": {"method": "r²SCAN", "program": "dft", "energy_above_hull_meV_per_atom": 0, "magnetic_order": "none"}, "notes_on_the_results": {"notes": ["Holes, whose edge lies at a point near k = (0.05, 0.48, 0): 1.32 mₑ along b, 6.61 at 2° from c and 66 at 2° from the normal to the bc plane, with a harmonic mean of 3.24. Their density-of-states mass, with all bands and valleys, is 6.00 mₑ. At the edge's own wavevector, the next band lies 0.30 eV lower. Among the states within 0.1 eV of the edge, that vertical distance falls to about 0.22 eV.", "The gap of these bands, 0.51 eV, is well under HSE06's with spin–orbit coupling, 1.92, so a light band's mass is probably too light.", "The remaining notes are on the crystal's structure and ground state.", "In our tests on compounds of Rh, Ir, Pd, Pt or Au with oxygen or a halogen, so narrow a gap in r²SCAN was typically 45 to 65% narrower than HSE06's, which may itself be too wide."], "on_the_method": {"known_error": "We have no test on bands as narrow as its holes', whose masses depend strongly on the functional, and whose real carriers often hop as small polarons."}}, "run_times": {"this_property": ["r²SCAN single point with band energies, 5 runs (12 atoms, 120 k-points): from 13 s (bands at 69 k-points) to 44 s (bands at 320 k-points) on 16 vCPUs (Intel Xeon), summing to 2.9 min.", "r²SCAN single point with band energies (12 atoms, 120 k-points, bands at 1 k-point): 47 s on 4 vCPUs (Intel Xeon).", "BoltzTraP2, band interpolation and Boltzmann transport (12 atoms, 5 bands, 584 irreducible k-points): 6 s on 4 vCPUs (AMD EPYC).", "Together these used 50 vCPU-minutes."]}}